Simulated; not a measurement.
{"formula": "NdOsO4", "space_group": "Pna2_1", "property": "spontaneous polarisation and its reversal", "method": {"name": "r²SCAN, by the Berry phase along a path from a relaxed non-polar structure, at 0 K", "program": "Our DFT code, with our own scripts for that structure, the path, the branch and the barrier", "known_error": "In our tests on 22 ferroelectric phases, the polarisation at 0 K was typically 28% from the one measured at finite temperature and usually too high, by half or more in all five with barriers under 5 meV per atom. At worst it was 6.6 times the measured one in SrBi₂Ta₂O₉ and 3.5 times in Sn₂P₂S₆, or 1.9 and 2.3 times other published values, which we took up only after seeing those misses. No measurement tests the barrier or the field."}, "notes": ["The polarisation is the change from the reference, a non-polar structure halfway to the reversed crystal, on the one branch that the Berry phase follows over 8 points of a path from there to the crystal, which are interpolated and not relaxed. It is the charge that this route carries, and one that moves other atoms, or turns whole molecules, can give another size or the opposite sign.", "The reference was relaxed with its symmetry held, and is given with its own axes, origin and order of sites.", "The reference is the top of the path. Another route could be easier.", "The ideal field comes from the path's steepest slope of the energy against the polarisation, with the whole crystal turning over at once. Real crystals switch at far lower fields, by moving the walls between domains, if they don't break down first.", "Of six far references that were found, DFT was given only the two that a learned potential, PET-OMat, chose after relaxing each itself. No value here is the potential's.", "References were sought only in the crystal's primitive cell. An antipolar order that needs a larger cell wasn't tried, and could lie far lower, even below the crystal.", "The tests that give the known error had no compound of Nd.", "The values leave out spin–orbit coupling.", "The remaining notes are on the crystal's structure and ground state.", "Nd is calculated as trivalent, with its 4f electrons held in the core, so their moment and levels are left out. Its PAW file is pslibrary's, regenerated with an added f projector that was set by agreement with VASP.", "With spin–orbit coupling a gap in r²SCAN is usually too narrow, so it needn't be nearer the real one than the gap without.", "The ground state's values with spin–orbit coupling are our DFT code's without it, plus the changes that VASP finds in r²SCAN, since our DFT code can't add it with our PAW files that hold 4f electrons in the core.", "The magnetic orders were compared without spin–orbit coupling, which is strong on Os, and can change which is lowest.", "r²SCAN can choose the wrong magnetic order, or give one to a crystal that really has none."], "caution": "Some of these results are doubtful; see the notes after them.", "values": {"spontaneous_polarisation_μC_per_cm2": 7.1, "switching_barrier_upper_bound_meV_per_atom": 28.0, "polar_well_depth_upper_bound_meV_per_atom": 28.0, "ideal_switching_field_upper_bound_MV_per_cm": 79.9, "its_components_along_the_axes_μC_per_cm2": {"c": -7.2}, "quanta_between_branches_μC_per_cm2": {"c": 14.2}, "shifts_along_the_polarisation_Å": {"Nd1": 0.18, "Nd2": 0.15, "Os1": -0.03, "Os2": -0.06, "O1": 0.26, "O2": 0.15, "O3": 0.15, "O4": 0.3, "O5": 0.01, "O6": -0.06, "O7": -0.45, "O8": -0.36}, "reference_band_gap_eV": 0.8, "reference_energy_above_the_crystal_meV_per_atom": 28.0, "reference_structure": {"space_group": "Pbcn", "cell": {"a": 5.505, "b": 7.635, "c": 15.096}, "sites": [["Nd", "8d", 0.2229, 0.1271, 0.0679], ["Os", "8d", 0.2489, 0.3751, 0.3335], ["O", "4c", 0, 0.4171, 0.25], ["O", "4c", 0, 0.8338, 0.25], ["O", "8d", 0.0114, 0.1466, 0.9326], ["O", "8d", 0.014, 0.4, 0.4284], ["O", "8d", 0.1582, 0.1249, 0.3407]]}}, "structure": {"cell": {"a": 14.919, "b": 7.559, "c": 5.493}, "sites": [["Nd", "4a", 0.0619, 0.123, 0], ["Nd", "4a", 0.0992, 0.6197, 0.0608], ["Os", "4a", 0.1655, 0.3732, 0.5656], ["Os", "4a", 0.1686, 0.8736, 0.5718], ["O", "4a", 0.0517, 0.3993, 0.7516], ["O", "4a", 0.0597, 0.8445, 0.7687], ["O", "4a", 0.0841, 0.8968, 0.2949], ["O", "4a", 0.1041, 0.3417, 0.2701], ["O", "4a", 0.1612, 0.1237, 0.6497], ["O", "4a", 0.1681, 0.6241, 0.479], ["O", "4a", 0.2219, 0.8268, 0.8931], ["O", "4a", 0.2266, 0.4215, 0.8762]], "relaxed_in": "r²SCAN", "starting_structure": "a measured one from the Crystallography Open Database"}, "ground_state": {"method": "r²SCAN", "program": "our DFT code", "energy_above_hull_meV_per_atom": 0, "magnetic_order_without_4f_moments": "ferrimagnetic"}, "notes_on_the_results": {"notes": ["Those differ slightly, which adds to the error of any difference between the runs, and can by itself fail a check.", "The shifts of the crystal's sites run from the reference to the crystal, and are measured from the mean of the O atoms. The largest shift in any direction is 0.62 Å, of O.", "The path has a gap at every point that was calculated.", "Another reference, in space group Cmcm, lies 51.9 meV per atom above the crystal. Its unrelaxed path's barrier is 51.9 meV per atom. It gives the same polarisation.", "Another reference, in space group Cmcm, lies 168 meV per atom above the crystal. Its unrelaxed path's barrier is 168 meV per atom. By that route the polarisation would be 49.7 μC/cm² along +c, since other atoms end in other places, and so more or less charge is carried across the crystal.", "The search went on to far references, which take a large shear, or a shift of over 1.2 Å for some atom or 0.56 Å as a root mean square, but any that DFT was given couldn't be relaxed, or changed too far as it relaxed.", "The remaining notes are on the crystal's structure and ground state.", "The ground state's band edges weren't searched for again with spin–orbit coupling, so its gap with that may be too wide.", "Without a U, the gap in r²SCAN of a compound with moments on an open d shell can be several times too narrow."]}, "run_times": {"this_property": ["Our DFT code, r²SCAN relaxation, 11 runs (48 atoms, spin-polarised): from 37 s (36 k-points, 2 steps) to 5.2 min (18 k-points, 25 steps) on 16 vCPUs, summing to 24 min.", "Our DFT code, r²SCAN single point, 5 runs (48 atoms, spin-polarised): from 61 s (60 k-points) to 4.0 min (168 k-points) on 16 vCPUs (Intel Xeon), summing to 9.3 min.", "Our DFT code, r²SCAN single point with band energies, 8 runs (48 atoms, spin-polarised): from 60 s (64 k-points, bands at 27 k-points) to 3.2 min (60 k-points, bands at 73 k-points) on 16 vCPUs, summing to 16 min.", "Our DFT code, r²SCAN single point with Berry-phase polarisation, 28 runs (48 atoms, 40 k-points, spin-polarised): 33 s to 2.5 min each on 16 vCPUs, summing to 38 min.", "The learned potential PET-OMat, screening of polarisation-switching paths (48 atoms, 6 paths): 2.4 min on 4 vCPUs (AMD EPYC).", "Our DFT code, r²SCAN relaxation (48 atoms, 18 k-points, spin-polarised, 34 steps): 83 min on 16 vCPUs (Intel Xeon).", "Together these used 46 vCPU-hours."]}}